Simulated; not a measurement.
{"material": "amorphous SiO₂/largely crystalline HfO₂ with an oxide layer of Al, at 10.9×10¹⁴ cations/cm²", "family": "thinner and thicker dipole layers between amorphous silica and largely crystalline hafnia", "design": {"dopant": "Al", "codopant": null, "share": 50, "cations": 12}, "added_cations_1e14_per_cm2": {"Al": 10.88}, "method": "Learned potentials made this structure. NEP89 quenched the two films, and PET-MAD relaxed them, and then, with every mass set to 25 u, melted the middle of the stack at 5000 K, held it at 3200 K for 4.5 ps, cooled it to 1400 K in 9 ps and then to 100 K, and relaxed it. r²SCAN at 500 eV (PAW, Γ point, dipole correction) then relaxed it for up to 12 steps, towards 0.12 eV/Å. Atoms tagged 0 stayed where the potentials put them, and those tagged 2 moved as one body. The undoped stacks' and crystalline oxides' values were calculated beforehand in the DFT code, with the same PAW files. A threshold shift is the vacuum step of a blank, which is the same stack with a layer of HfO₂, less this stack's. The blank's layer has as many cations as this one. What HSE06 adds to the blank is taken from a blank with eight. No cell was tested for whether bonds still join the silica to the hafnia.", "check_against_measurements": "At this dose the method failed its check. With La, Al and Y, mean shifts from the blank were 0.37 V off, where predicting no shift gives 0.29, though the three came out in the measured order. From the stack with no layer, which wasn't the check's zero, they were 0.20 V off. The measured values were interpolated or scaled from other doses, and the other elements and quantities are unchecked at this one. Measured with Al alone, in other stacks: +40 mV for each 10¹⁴/cm² (Suarez-Segovia et al., IEEE Electron Device Letters), and +0.12 V for 0.56 nm of its oxide (Zheng et al., IEEE Transactions on Electron Devices, 2022).", "limits": "There is no silicon channel, gate metal or fixed charge, and the layer was put at the interface by hand. The potentials have no explicit long-range electrostatics. PET-MAD's energies favour large dipoles more than r²SCAN's do, so it probably exaggerates differences between layers. The slab's free faces can set its gap. The melt's height is fixed by an assumed volume for each oxide, which the added thickness mostly repeats.", "note": "This is one small glass. Its step scatters from glass to glass by 0.6 to 1.2 V, depending on the layer, so only the mean of many is a prediction. A state's shares are as the DFT code divides it among the atoms, and another division would give other shares.", "zero_of_the_shifts": "The blank only adds HfO₂ to HfO₂, which should shift nothing, yet its vacuum step lies 0.41 ± 0.05 V from that of the stack with no layer, for an unknown cause. So the zero of these shifts is unsure by about that much, and those from the blank were mostly more negative than the measured ones.", "threshold_shift_of_all_cells_V": {"mean": 0.295, "standard_error": 0.088, "cells": 125, "mean_from_the_stack_with_no_layer": 0.718}, "r2SCAN": {"vacuum_step_hafnia_less_silica_eV": -1.839, "slab_gap_eV": 3.93, "highest_filled_state_shares": {"O": 0.95, "Si": 0.01, "Hf": 0.01, "Al": 0.04}, "lowest_empty_state_shares": {"O": 0.39, "Si": 0.0, "Hf": 0.61, "Al": 0.0}, "threshold_shift_V": -0.0, "largest_force_left_eV_per_angstrom": 0.104, "dopants": {"Al": {"effective_coordination_number": 3.95, "oxygen_bond_angstrom": 1.777, "share_of_its_oxygens_on_Si": 0.38, "share_of_its_oxygens_on_Hf": 0.31}}, "Si_O_Si_bridges": 41, "oxygens_on_one_Si": 14, "O_O_bonds": 0}, "structure_from_the_learned_potentials": {"cell_angstrom": [10.5, 10.5, 30.0], "elements": "O O O O O Si Si O O O O O O O Si O O Si O O O Si Si Si Si O O Si O O O Si O Si O O O O O O O Si O O O Si O Si O O Si Si O O Si O Si O O Si Si O O O Si O Si O O Si O Si O O O O Hf Hf O Hf Hf O O O O O O O O Hf O O Hf Hf O Hf O Hf Hf O O O Hf O Hf Hf O Hf O Hf O O O O Hf O Hf Hf O Hf O Hf O Hf O O O O O O O O O O O O O O O Hf Hf Hf O O O O Al O Al Al Al Al Al O O Al O O O O O O O Al O O Al O Al Al Al O O O", "tags": "000100001100000111100001011101001111100100100110101111101101001110011110211212212211111222212122211111211222112122121222111211122212112221212112111111111111111111111111111111", "positions_angstrom": [[8.595, 2.858, 5.488], [7.49, 2.323, 7.798], [4.572, 2.184, 8.082], [4.458, 6.65, 12.783], [8.938, 7.068, 8.739], [7.246, 3.088, 6.389], [4.482, 1.883, 6.493], [7.182, 4.684, 6.671], [7.624, 3.367, 12.134], [4.842, 0.102, 9.678], [0.291, 10.341, 8.152], [3.583, 8.041, 6.036], [9.866, 8.601, 6.446], [5.073, 6.066, 6.6], [10.054, 2.414, 6.09], [10.005, 4.525, 11.792], [1.569, 5.844, 12.623], [4.858, 1.699, 9.566], [3.619, 2.224, 10.434], [5.875, 2.416, 5.809], [7.478, 7.368, 6.638], [3.532, 6.531, 6.64], [8.811, 2.454, 8.72], [7.188, 5.505, 18.577], [6.568, 6.095, 7.174], [8.78, 3.714, 9.673], [2.284, 10.154, 10.637], [3.423, 3.571, 11.266], [2.935, 6.519, 8.16], [3.364, 4.807, 10.228], [10.207, 0.818, 5.752], [3.209, 9.513, 6.623], [2.253, 3.231, 12.27], [9.074, 8.387, 11.492], [0.606, 10.351, 12.905], [3.108, 0.722, 12.922], [8.996, 1.145, 9.628], [2.65, 5.409, 5.826], [6.499, 6.269, 8.795], [6.142, 2.483, 10.184], [4.184, 0.282, 6.248], [2.167, 3.931, 6.367], [1.039, 5.752, 9.949], [8.343, 9.506, 8.265], [10.048, 2.59, 7.7], [7.684, 6.757, 9.79], [4.907, 3.869, 12.15], [9.527, 10.202, 9.162], [7.765, 5.628, 10.924], [0.786, 3.398, 5.664], [1.828, 5.409, 14.185], [2.076, 10.125, 12.286], [9.837, 9.446, 10.549], [4.183, 8.372, 10.74], [0.469, 5.795, 11.479], [2.064, 4.099, 8.002], [3.574, 9.575, 9.802], [2.536, 8.619, 12.716], [1.741, 9.798, 6.028], [8.559, 4.258, 11.165], [8.673, 8.107, 7.47], [3.147, 9.31, 8.226], [10.03, 7.102, 11.614], [7.088, 7.828, 14.896], [4.06, 8.134, 12.385], [3.262, 2.797, 5.962], [2.335, 5.307, 9.072], [7.646, 8.073, 10.762], [4.946, 9.221, 13.311], [6.176, 2.744, 11.795], [8.824, 8.778, 13.078], [0.245, 10.005, 6.562], [3.983, 2.794, 24.446], [7.33, 2.042, 16.955], [3.039, 5.984, 19.455], [1.541, 2.794, 24.506], [9.134, 1.191, 20.436], [2.691, 4.543, 24.08], [9.191, 8.043, 22.492], [0.874, 9.776, 18.766], [0.102, 6.292, 22.982], [9.232, 9.798, 24.442], [0.373, 6.237, 17.074], [1.981, 8.302, 19.973], [2.866, 3.106, 20.041], [7.245, 8.596, 19.931], [5.115, 1.119, 18.714], [9.231, 2.797, 24.444], [6.79, 2.795, 24.499], [2.69, 1.043, 24.08], [6.471, 1.046, 22.681], [10.439, 6.32, 20.77], [7.937, 4.545, 24.073], [4.275, 4.557, 20.311], [1.541, 9.791, 24.505], [0.104, 2.795, 22.976], [9.193, 1.051, 22.488], [1.322, 2.549, 18.725], [3.918, 1.22, 20.338], [6.719, 6.554, 17.501], [2.207, 0.606, 19.564], [2.696, 2.324, 17.414], [2.69, 8.042, 24.082], [7.112, 9.742, 17.037], [1.162, 6.58, 18.978], [5.352, 6.295, 22.972], [6.466, 4.546, 22.682], [7.937, 8.044, 24.074], [4.521, 8.53, 18.505], [6.687, 2.45, 18.718], [3.943, 1.046, 22.494], [5.907, 4.467, 18.921], [6.79, 6.296, 24.497], [3.984, 9.798, 24.451], [8.97, 7.941, 20.386], [3.942, 8.049, 22.495], [3.89, 7.929, 20.331], [7.94, 1.046, 24.071], [1.219, 1.044, 22.69], [0.106, 9.793, 22.975], [7.948, 6.034, 19.955], [9.432, 4.476, 20.226], [5.26, 2.77, 20.851], [5.353, 2.795, 22.973], [0.556, 4.525, 18.983], [10.125, 8.094, 18.764], [10.49, 2.78, 20.871], [1.217, 4.546, 22.694], [1.543, 6.292, 24.512], [3.986, 6.295, 24.448], [10.048, 9.775, 20.779], [6.791, 9.796, 24.5], [5.095, 6.352, 20.904], [4.802, 9.81, 20.779], [9.188, 4.551, 22.489], [3.939, 4.549, 22.492], [9.232, 6.294, 24.453], [8.061, 2.994, 20.164], [1.219, 8.039, 22.693], [6.212, 9.739, 18.738], [5.352, 9.796, 22.976], [9.861, 4.689, 16.353], [10.308, 1.075, 18.885], [6.468, 8.046, 22.683], [0.874, 10.465, 16.914], [1.588, 1.662, 14.994], [0.192, 1.322, 16.025], [4.112, 1.937, 14.76], [3.076, 1.273, 16.079], [9.947, 9.841, 14.064], [6.171, 6.57, 15.843], [7.511, 0.604, 15.975], [4.846, 0.647, 13.693], [3.164, 4.465, 14.235], [8.426, 4.55, 18.057], [5.768, 8.988, 14.908], [7.459, 0.694, 19.521], [3.726, 10.176, 16.23], [2.004, 8.138, 17.395], [10.173, 8.384, 15.135], [5.83, 5.214, 14.882], [0.651, 4.524, 14.835], [4.827, 7.803, 15.877], [8.732, 7.461, 14.547], [9.228, 0.573, 15.176], [10.425, 2.798, 16.934], [2.652, 2.425, 13.789], [2.068, 6.786, 14.978], [4.696, 5.142, 13.63], [3.676, 8.614, 16.934], [0.977, 7.568, 16.04], [8.804, 5.851, 15.146], [5.848, 1.412, 12.523], [6.256, 0.176, 14.81]]}, "structure_after_r2SCAN": {"cell_angstrom": [10.5, 10.5, 30.0], "elements": "O O O O O Si Si O O O O O O O Si O O Si O O O Si Si Si Si O O Si O O O Si O Si O O O O O O O Si O O O Si O Si O O Si Si O O Si O Si O O Si Si O O O Si O Si O O Si O Si O O O O Hf Hf O Hf Hf O O O O O O O O Hf O O Hf Hf O Hf O Hf Hf O O O Hf O Hf Hf O Hf O Hf O O O O Hf O Hf Hf O Hf O Hf O Hf O O O O O O O O O O O O O O O Hf Hf Hf O O O O Al O Al Al Al Al Al O O Al O O O O O O O Al O O Al O Al Al Al O O O", "tags": "000100001100000111100001011101001111100100100110101111101101001110011110211212212211111222212122211111211222112122121222111211122212112221212112111111111111111111111111111111", "positions_angstrom": [[8.595, 2.858, 5.488], [7.49, 2.323, 7.798], [4.572, 2.184, 8.082], [4.592, 6.649, 12.712], [8.938, 7.068, 8.739], [7.246, 3.088, 6.389], [4.482, 1.883, 6.493], [7.182, 4.684, 6.671], [7.688, 3.366, 12.12], [4.924, 0.083, 9.63], [0.291, 10.341, 8.152], [3.583, 8.041, 6.036], [9.866, 8.601, 6.446], [5.073, 6.066, 6.6], [10.054, 2.414, 6.09], [10.054, 4.529, 11.793], [1.668, 5.867, 12.552], [4.925, 1.682, 9.542], [3.705, 2.203, 10.437], [5.875, 2.416, 5.809], [7.478, 7.368, 6.638], [3.532, 6.531, 6.64], [8.811, 2.454, 8.72], [7.391, 5.577, 18.482], [6.568, 6.095, 7.174], [8.815, 3.726, 9.662], [2.387, 10.165, 10.622], [3.494, 3.567, 11.226], [2.935, 6.519, 8.16], [3.392, 4.8, 10.197], [10.207, 0.818, 5.752], [3.209, 9.513, 6.623], [2.319, 3.232, 12.229], [9.112, 8.391, 11.474], [0.744, 10.378, 12.86], [3.25, 0.732, 12.898], [8.991, 1.143, 9.633], [2.65, 5.409, 5.826], [6.499, 6.269, 8.795], [6.217, 2.471, 10.141], [4.184, 0.282, 6.248], [2.167, 3.931, 6.367], [1.043, 5.766, 9.934], [8.343, 9.506, 8.265], [10.048, 2.59, 7.7], [7.69, 6.758, 9.786], [4.993, 3.862, 12.093], [9.527, 10.202, 9.162], [7.802, 5.631, 10.92], [0.786, 3.398, 5.664], [1.983, 5.437, 14.102], [2.215, 10.14, 12.264], [9.882, 9.431, 10.526], [4.261, 8.346, 10.673], [0.508, 5.802, 11.471], [2.064, 4.099, 8.002], [3.646, 9.568, 9.767], [2.68, 8.636, 12.698], [1.741, 9.798, 6.028], [8.611, 4.267, 11.154], [8.673, 8.107, 7.47], [3.147, 9.31, 8.226], [10.056, 7.1, 11.644], [7.258, 7.815, 14.794], [4.184, 8.131, 12.316], [3.262, 2.797, 5.962], [2.335, 5.307, 9.072], [7.672, 8.07, 10.772], [5.104, 9.222, 13.2], [6.255, 2.731, 11.748], [8.922, 8.834, 13.048], [0.245, 10.005, 6.562], [4.199, 2.87, 24.323], [7.511, 2.099, 16.836], [3.262, 6.053, 19.331], [1.757, 2.869, 24.383], [9.339, 1.257, 20.319], [2.907, 4.618, 23.958], [9.407, 8.118, 22.369], [1.078, 9.836, 18.67], [0.318, 6.368, 22.859], [9.448, 9.873, 24.319], [0.552, 6.287, 16.972], [2.2, 8.36, 19.862], [3.083, 3.167, 19.936], [7.464, 8.661, 19.841], [5.319, 1.179, 18.587], [9.447, 2.873, 24.321], [7.006, 2.87, 24.376], [2.906, 1.118, 23.956], [6.687, 1.121, 22.558], [10.656, 6.387, 20.653], [8.153, 4.62, 23.95], [4.485, 4.629, 20.192], [1.757, 9.867, 24.382], [0.32, 2.87, 22.853], [9.409, 1.126, 22.365], [1.52, 2.608, 18.631], [4.135, 1.291, 20.212], [6.912, 6.62, 17.403], [2.426, 0.662, 19.447], [2.885, 2.381, 17.323], [2.906, 8.117, 23.959], [7.384, 9.796, 16.974], [1.385, 6.635, 18.853], [5.568, 6.371, 22.849], [6.682, 4.621, 22.559], [8.153, 8.119, 23.951], [4.732, 8.616, 18.385], [6.887, 2.516, 18.605], [4.159, 1.121, 22.371], [6.118, 4.537, 18.814], [7.006, 6.371, 24.374], [4.2, 9.873, 24.328], [9.196, 8.009, 20.268], [4.158, 8.124, 22.372], [4.106, 7.999, 20.204], [8.156, 1.121, 23.948], [1.435, 1.119, 22.567], [0.322, 9.868, 22.852], [8.155, 6.106, 19.855], [9.643, 4.544, 20.105], [5.482, 2.841, 20.728], [5.569, 2.87, 22.85], [0.767, 4.586, 18.87], [10.338, 8.154, 18.648], [10.704, 2.847, 20.751], [1.433, 4.621, 22.572], [1.759, 6.368, 24.389], [4.202, 6.371, 24.325], [10.273, 9.843, 20.667], [7.007, 9.871, 24.377], [5.309, 6.422, 20.785], [5.027, 9.882, 20.665], [9.404, 4.626, 22.366], [4.155, 4.624, 22.369], [9.448, 6.37, 24.33], [8.284, 3.06, 20.04], [1.435, 8.114, 22.57], [6.445, 9.802, 18.64], [5.568, 9.871, 22.853], [10.046, 4.727, 16.266], [10.514, 1.128, 18.781], [6.684, 8.121, 22.56], [1.028, 10.48, 16.803], [1.75, 1.709, 14.939], [0.349, 1.358, 15.946], [4.275, 1.993, 14.691], [3.241, 1.318, 15.999], [10.086, 9.865, 14.002], [6.341, 6.582, 15.753], [7.68, 0.644, 15.88], [4.968, 0.655, 13.665], [3.313, 4.483, 14.141], [8.624, 4.617, 17.968], [5.949, 8.967, 14.752], [7.653, 0.774, 19.423], [3.87, 10.212, 16.099], [2.215, 8.162, 17.288], [10.337, 8.397, 15.046], [5.979, 5.217, 14.812], [0.826, 4.542, 14.762], [5.008, 7.828, 15.769], [8.906, 7.466, 14.468], [9.386, 0.613, 15.093], [10.6, 2.832, 16.861], [2.801, 2.462, 13.733], [2.242, 6.811, 14.887], [4.847, 5.148, 13.558], [3.876, 8.662, 16.821], [1.162, 7.611, 15.944], [8.972, 5.857, 15.055], [5.959, 1.392, 12.47], [6.401, 0.163, 14.753]]}, "run_times": ["melt and quench of 2 cells with the learned potential PET-MAD, 64 runs (174 atoms): 3,056 to 6,190 s each on 4 vCPUs (AMD EPYC).", "r²SCAN relaxation, 128 runs (174 atoms): 103 to 1,002 s each on 16 vCPUs (AMD EPYC, Intel Xeon).", "HSE06 single point, 4 runs (174 atoms): 357 to 930 s each on 16 vCPUs (AMD EPYC, Intel Xeon)."]}